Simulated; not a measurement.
{"formula": "Pt6AgZn", "space_group": "P4/mmm", "property": "plasma frequency and Fermi velocity", "method": {"name": "r²SCAN", "program": "The DFT code and BoltzTraP2 26.3.1", "known_error": "In our tests on 28 metals, its plasma frequencies missed the measured ones by 13% in the median and were mostly too high, most of all in the magnets Fe and FeSn, at 1.7 and 2.6 times the measured."}, "notes": ["BoltzTraP2 interpolated the bands from 1014 irreducible k-points. The sums over the Fermi surface are at 300 K, without spin–orbit coupling. The plasma frequency is Drude's, unscreened. All electrons are taken to have one mean free path λ, which isn't calculated. Correlations that make electrons heavier are left out."], "structure": {"cell": {"a": 3.937, "c": 7.85}, "sites": [["Pt", "1a", 0, 0, 0], ["Pt", "1b", 0, 0, 0.5], ["Pt", "4i", 0, 0.5, 0.258], ["Ag", "1c", 0.5, 0.5, 0], ["Zn", "1d", 0.5, 0.5, 0.5]], "relaxed_in": "r²SCAN", "starting_structure": "a calculated one from the Alexandria database"}, "values": {"plasma_frequency_eV": 5.94, "rms_fermi_velocity_1e5_m_per_s": 5.11, "resistivity_times_mean_free_path_1e-16_ohm_m2": 7.96, "lowest_plasma_frequency_eV": 5.86, "highest_plasma_frequency_eV": 6.09, "resistivity_times_mean_free_path_along_best_axis_1e-16_ohm_m2": 7.81, "resistivity_times_mean_free_path_along_worst_axis_1e-16_ohm_m2": 8.03}, "ground_state": {"method": "r²SCAN", "program": "dft", "energy_above_hull_meV_per_atom": 36, "magnetic_order": "none"}, "notes_on_the_results": {"notes": ["The plasma frequency is 5.86 eV in the ab plane and 6.09 along c, with a root mean square of 5.94. On their own k-mesh, these sums have 0.79 states per eV and atom at the Fermi level.", "The resistivity times λ is 8.03 × 10⁻¹⁶ Ω m² in the ab plane and 7.81 along c, with a harmonic mean of 7.96."]}, "run_times": {"this_property": ["r²SCAN single point with band energies, 2 runs (8 atoms, 384 k-points): 17 s (bands at 72 k-points) and 24 s (bands at 168 k-points) on 4 vCPUs (AMD EPYC).", "r²SCAN single point with band energies, 5 runs (8 atoms, 384 k-points): from 10 s (bands at 320 k-points) to 22 s (bands at 1,014 k-points) on 16 vCPUs (AMD EPYC), summing to 71 s.", "BoltzTraP2, band interpolation and Boltzmann transport, 4 runs (8 atoms, 7 bands): from 6 s (72 irreducible k-points) to 15 s (1,014 irreducible k-points) on 4 vCPUs (AMD EPYC), summing to 38 s.", "Together these used 24 vCPU-minutes."]}}